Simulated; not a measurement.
{"formula": "MgTa2S4", "space_group": "Imm2", "property": "spontaneous polarisation and its reversal", "method": {"name": "r²SCAN, with a search for a non-polar structure from which the Berry phase could be followed, at 0 K", "program": "The DFT code, with our own scripts for that search", "known_error": "In our tests on eight crystals a second program repeated the reference's energy within about 4 meV per atom, but those references all had sound paths to their crystals, and lay less than 200 meV per atom above them."}, "notes": ["The reference was relaxed with its symmetry held, and is given with its own axes, origin and order of sites.", "References were sought only in the crystal's primitive cell. An antipolar order that needs a larger cell wasn't tried, and could lie far lower, even below the crystal.", "The values leave out spin–orbit coupling.", "The remaining notes are on the crystal's structure and ground state.", "The crystal lies 50 meV per atom above another structure of this formula, one from our own calculations in space group Pnnm."], "caution": "Some of these results are doubtful; see the notes after them.", "values": {"spontaneous_polarisation_μC_per_cm2": null, "switching_barrier_upper_bound_meV_per_atom": null, "polar_well_depth_upper_bound_meV_per_atom": null, "ideal_switching_field_upper_bound_MV_per_cm": null, "reference_energy_above_the_crystal_meV_per_atom": 319, "reference_structure": {"space_group": "C2/m", "cell": {"a": 6.242, "b": 13.161, "c": 3.227, "beta": 104.72}, "sites": [["Mg", "2a", 0, 0, 0], ["Ta", "4g", 0, 0.2242, 0], ["S", "8j", 0.2462, 0.1328, 0.6475]]}}, "structure": {"cell": {"a": 3.345, "b": 13.377, "c": 5.734}, "sites": [["Mg", "2a", 0, 0, 0], ["Ta", "4d", 0, 0.2522, 0.0098], ["S", "4d", 0, 0.1326, 0.677], ["S", "4d", 0, 0.3687, 0.674]], "relaxed_in": "r²SCAN", "starting_structure": "a calculated one, made by putting other elements into a structure from the Materials Project or the Crystallography Open Database and relaxing it with the learned potential PET-OMat"}, "ground_state": {"method": "r²SCAN", "program": "dft", "energy_above_hull_meV_per_atom": 50, "magnetic_order": "none"}, "notes_on_the_results": {"notes": ["No polarisation or barrier is given. The reference is a non-polar structure halfway to the reversed crystal, but it has no gap, or one under 0.15 eV, in r²SCAN (whose gaps are usually too narrow). Each atom is taken straight to a nearby place of its kind in the reversed copy, so routes on which a group turns far, and most on which layers slide, aren't tried.", "Another reference, in space group Immm, lies 355 meV per atom above the crystal. It gives no polarisation, since it has no gap, or one under 0.15 eV, in r²SCAN (whose gaps are usually too narrow).", "The reference lies so high that it says little of how firmly the crystal is polar, and no depth is given for the polar well.", "The search went on to far references, which take a large shear, or a shift of over 1.2 Å for some atom or 0.56 Å as a root mean square, but any that DFT was given couldn't be relaxed, or changed too far as it relaxed.", "The remaining notes are on the crystal's structure and ground state.", "In r²SCAN, a gap as narrow as this crystal's is often half the real one, or less."]}, "run_times": {"this_property": ["r²SCAN relaxation, 3 runs (7 atoms, 135 k-points): from 11 s (13 steps) to 17 s (17 steps) on 4 vCPUs (AMD EPYC), summing to 43 s.", "r²SCAN relaxation, 5 runs (7 atoms): from 4 s (336 k-points, 4 steps) to 13 s (768 k-points, 5 steps) on 16 vCPUs, summing to 37 s.", "r²SCAN single point (7 atoms, 768 k-points): 8 s on 16 vCPUs (Intel Xeon).", "r²SCAN single point, 2 runs (7 atoms): 23 s (648 k-points) and 25 s (768 k-points) on 4 vCPUs (Intel Xeon).", "Together these used 18 vCPU-minutes."]}}